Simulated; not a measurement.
{"formula": "KMnF3", "space_group": "I4/mcm", "property": "effective masses", "method": {"name": "r²SCAN+U without spin–orbit coupling or phonons, as the bare bands' conductivity masses, averaged over each edge's carriers at 300 K", "program": "The DFT code and BoltzTraP2 26.3.1"}, "notes": ["A carrier's mass is the harmonic mean over directions.", "The distance to the next band is the least at one k-point, among the states within 0.1 eV of the edge.", "The moments are held in their order, which a real crystal may have lost at 300 K. Another order, even of nearly the same energy, can halve or double a heavy mass.", "These masses can depend strongly on the U, and with the same U two codes differed by a quarter in one of our tests. Real carriers in such a crystal may hop as small polarons, which are left out.", "Coordinates of k are in the reciprocal axes of the conventional cell.", "The remaining notes are on the crystal's structure and ground state.", "In our tests on five chlorides and bromides, the gap in r²SCAN with a U was up to 1.5 eV too narrow. We have tested no fluoride, whose gap may be several eV too narrow.", "r²SCAN+U can choose the wrong magnetic order, or give one to a crystal that really has none."], "caution": "Some of these results are doubtful; see the notes after them.", "structure": {"cell": {"a": 5.883, "c": 8.43}, "sites": [["K", "4b", 0, 0.5, 0.25], ["Mn", "4c", 0, 0, 0], ["F", "4a", 0, 0, 0.25], ["F", "8h", 0.2143, 0.7143, 0]], "relaxed_in": "r²SCAN+U (U = 1.7 eV on Mn)", "starting_structure": "a calculated one from the Materials Project"}, "values": {"electron_mass_mₑ": 0.53, "electron_density_of_states_mass_mₑ": 0.52, "effective_density_of_conduction_states_at_300_K_per_cm3": 9.5e+18, "conduction_bottom_at": "Γ", "distance_to_the_next_conduction_band_of_its_spin_eV": 1.51, "hole_mass_mₑ": 11, "hole_masses_by_direction_mₑ": {"in the ab plane": 9.6, "along c": 19}, "hole_density_of_states_mass_mₑ": 28, "effective_density_of_valence_states_at_300_K_per_cm3": 3.7e+21, "valence_top_at": "zone-boundary point k = (0.5, 0, 0.5)", "distance_to_the_next_valence_band_of_its_spin_eV": 0.0}, "ground_state": {"method": "r²SCAN+U", "program": "dft", "energy_above_hull_meV_per_atom": 0, "magnetic_order": "antiferromagnetic"}, "notes_on_the_results": {"notes": ["The remaining notes are on the crystal's structure and ground state.", "The crystal's relaxation began in space group P4/mbm with 20 atoms in the primitive cell, and ended within 0.03 Å of the higher symmetry of space group I4/mcm."], "on_the_method": {"known_error": "We have no test on magnets or on bands as narrow as its holes', whose masses depend strongly on the functional and the U, and whose real carriers often hop as small polarons."}}, "run_times": {"this_property": ["r²SCAN+U single point with band energies, 5 runs (10 atoms, 7×7×7 k-mesh, spin-polarised): from 11 s (bands at 52 k-points) to 23 s (bands at 320 k-points) on 16 vCPUs (AMD EPYC), summing to 85 s.", "r²SCAN+U single point with band energies (10 atoms, 7×7×7 k-mesh, bands at 1 k-point, spin-polarised): 18 s on 4 vCPUs (AMD EPYC).", "BoltzTraP2, band interpolation and Boltzmann transport (10 atoms, 6 bands, 425 irreducible k-points): 6 s on 4 vCPUs (Intel Xeon).", "Together these used 24 vCPU-minutes."]}}